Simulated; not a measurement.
{"material": "amorphous LaNbO₄ on 4H-SiC", "family": "amorphous insulators on GaN and silicon carbide", "design": {"channel": "4H-SiC", "host": "La", "guest": "Nb", "share": 0.5, "nitrogen": 0}, "what": "one periodic stack of amorphous LaNbO₄ and 4H-SiC(0001), with two interfaces", "formula": "La15Nb15C120H24O72Si120", "method": "Quenched from the melt with the learned potential PET-MAD, and partly relaxed in r²SCAN with the channel's inner planes held. The barriers use this stack's line-up, HSE06 edges for the channel, and dielectric-dependent PBE0 edges for the vibrating glass. The channel is two mirrored halves, whose backs are capped with hydrogen and face each other across a gap.", "check_against_measurements": {"summary": "Barriers for holes were compared with 18 photoemission values from three groups, mostly of simple oxides on GaN. A change of insulator within one group's values was 0.63 eV off, against 1.03 eV for predicting no change, but among the metal oxides alone it was hardly better than predicting no change. Barriers for electrons failed the same check (1.6 eV off, no better than no change), and oxynitrides, the interface's own dipole and the other properties are unchecked.", "properties": {"barrier for holes": {"bar": "missed, with an error in a change of 0.63 eV, where 0.5 was allowed and predicting no change gives 1.03", "least_change_taken_as_resolved": "0.65 eV"}}, "failed": {"barrier for electrons": "an error in a change of 1.63 eV, against a bar of 0.50 and 1.60 for predicting no change"}}, "known_limit": "Against 12 measured cases on GaN and SiC, ten of this method's conduction edges were within about 0.8 eV, as often high as low. MgO's was about 3 eV too low, and that of an oxide of Al and Ti 1.5 eV too high. So a change in the barrier for electrons between insulators was no better than predicting none.", "caveats": ["By our own rule, a cell is partly crystallised if its cations' strongest Bragg peak is over half a perfect crystal's. Glassy ones have 0.15 to 0.4 of it, and some lie between.", "The hybrid's gaps of these glasses can miss those of real films by about 2 eV either way. Silica's is 9.9 eV against a measured 8.9 (Afanas'ev and Stesmans, 2000), and MgO's barriers on GaN are 2.3 eV for holes and 0.1 for electrons, against a measured 1.2 and 2.8 (Supardan and colleagues, 2019)."], "quench_ps": 13.8, "partly_crystallised": false, "strongest_bragg_peak_of_the_cations": 0.401, "barriers_ev": {"electrons": -0.235, "holes": 2.46}, "r2scan_gap_at_one_k_point_ev": 1.847, "largest_force_left_ev_angstrom": 0.128, "structure_from_learned_potential": {"lattice_angstrom": [[9.228, 5.328, 0.0], [-9.228, 5.328, 0.0], [0.0, 0.0, 45.135]], "sites_fractional": [["Si", 0.9988, 0.5027, 0.6081], ["Si", 0.1648, 0.8325, 0.6074], ["Si", 0.9946, 0.9977, 0.6069], ["Si", 0.1748, 0.3345, 0.6112], ["Si", 0.3328, 0.6715, 0.6051], ["Si", 0.3299, 0.1634, 0.6055], ["Si", 0.5004, 0.503, 0.6064], ["Si", 0.6637, 0.8355, 0.6062], ["Si", 0.4966, 0.9979, 0.6063], ["Si", 0.6615, 0.3304, 0.6063], ["Si", 0.8333, 0.6672, 0.6072], ["Si", 0.8304, 0.1663, 0.6094], ["C", 0.1633, 0.6663, 0.5926], ["C", 0.3311, 0.9976, 0.5925], ["C", 0.1642, 0.1664, 0.5938], ["C", 0.3327, 0.5017, 0.5939], ["C", 0.4991, 0.8355, 0.5917], ["C", 0.4969, 0.3337, 0.5928], ["C", 0.6677, 0.6684, 0.5933], ["C", 0.8311, 0.0026, 0.5932], ["C", 0.6651, 0.1652, 0.5935], ["C", 0.8303, 0.4984, 0.5937], ["C", 0.9988, 0.8326, 0.5931], ["C", 0.0024, 0.3339, 0.5968], ["Si", 0.1657, 0.6665, 0.5512], ["Si", 0.3326, 0.9991, 0.5511], ["Si", 0.1659, 0.167, 0.5518], ["Si", 0.3326, 0.4996, 0.5517], ["Si", 0.5, 0.8341, 0.5507], ["Si", 0.4994, 0.3336, 0.5511], ["Si", 0.6671, 0.667, 0.5514], ["Si", 0.833, 0.001, 0.5516], ["Si", 0.6667, 0.166, 0.5515], ["Si", 0.8329, 0.4999, 0.5516], ["Si", 0.9999, 0.8332, 0.5514], ["Si", 0.0009, 0.3332, 0.5529], ["C", 0.1667, 0.5, 0.5376], ["C", 0.3333, 0.8333, 0.5376], ["C", 0.1667, 1.0, 0.5376], ["C", 0.3333, 0.3333, 0.5376], ["C", 0.5, 0.6667, 0.5376], ["C", 0.5, 0.1667, 0.5376], ["C", 0.6667, 0.5, 0.5376], ["C", 0.8333, 0.8333, 0.5376], ["C", 0.6667, 1.0, 0.5376], ["C", 0.8333, 0.3333, 0.5376], ["C", 0.0, 0.6667, 0.5376], ["C", 0.0, 0.1667, 0.5376], ["Si", 0.1667, 0.5, 0.4956], ["Si", 0.3333, 0.8333, 0.4956], ["Si", 0.1667, 1.0, 0.4956], ["Si", 0.3333, 0.3333, 0.4956], ["Si", 0.5, 0.6667, 0.4956], ["Si", 0.5, 0.1667, 0.4956], ["Si", 0.6667, 0.5, 0.4956], ["Si", 0.8333, 0.8333, 0.4956], ["Si", 0.6667, 1.0, 0.4956], ["Si", 0.8333, 0.3333, 0.4956], ["Si", 0.0, 0.6667, 0.4956], ["Si", 0.0, 0.1667, 0.4956], ["C", 0.1667, 0.6667, 0.4816], ["C", 0.3333, 0.0, 0.4816], ["C", 0.1667, 0.1667, 0.4816], ["C", 0.3333, 0.5, 0.4816], ["C", 0.5, 0.8333, 0.4816], ["C", 0.5, 0.3333, 0.4816], ["C", 0.6667, 0.6667, 0.4816], ["C", 0.8333, 0.0, 0.4816], ["C", 0.6667, 0.1667, 0.4816], ["C", 0.8333, 0.5, 0.4816], ["C", 0.0, 0.8333, 0.4816], ["C", 0.0, 0.3333, 0.4816], ["Si", 0.1667, 0.6667, 0.4398], ["Si", 0.3333, 0.0, 0.4398], ["Si", 0.1667, 0.1667, 0.4398], ["Si", 0.3333, 0.5, 0.4398], ["Si", 0.5, 0.8333, 0.4398], ["Si", 0.5, 0.3333, 0.4398], ["Si", 0.6667, 0.6667, 0.4398], ["Si", 0.8333, 0.0, 0.4398], ["Si", 0.6667, 0.1667, 0.4398], ["Si", 0.8333, 0.5, 0.4398], ["Si", 0.0, 0.8333, 0.4398], ["Si", 0.0, 0.3333, 0.4398], ["C", 1.0, 0.5, 0.426], ["C", 0.1667, 0.8333, 0.426], ["C", 0.0, 0.0, 0.426], ["C", 0.1667, 0.3333, 0.426], ["C", 0.3333, 0.6667, 0.426], ["C", 0.3333, 0.1667, 0.426], ["C", 0.5, 0.5, 0.426], ["C", 0.6667, 0.8333, 0.426], ["C", 0.5, 1.0, 0.426], ["C", 0.6667, 0.3333, 0.426], ["C", 0.8333, 0.6667, 0.426], ["C", 0.8333, 0.1667, 0.426], ["Si", 1.0, 0.5, 0.384], ["Si", 0.1667, 0.8333, 0.384], ["Si", 0.0, 0.0, 0.384], ["Si", 0.1667, 0.3333, 0.384], ["Si", 0.3333, 0.6667, 0.384], ["Si", 0.3333, 0.1667, 0.384], ["Si", 0.5, 0.5, 0.384], ["Si", 0.6667, 0.8333, 0.384], ["Si", 0.5, 1.0, 0.384], ["Si", 0.6667, 0.3333, 0.384], ["Si", 0.8333, 0.6667, 0.384], ["Si", 0.8333, 0.1667, 0.384], ["C", 0.1667, 0.6667, 0.37], ["C", 0.3333, 0.0, 0.37], ["C", 0.1667, 0.1667, 0.37], ["C", 0.3333, 0.5, 0.37], ["C", 0.5, 0.8333, 0.37], ["C", 0.5, 0.3333, 0.37], ["C", 0.6667, 0.6667, 0.37], ["C", 0.8333, 0.0, 0.37], ["C", 0.6667, 0.1667, 0.37], ["C", 0.8333, 0.5, 0.37], ["C", 0.0, 0.8333, 0.37], ["C", 0.0, 0.3333, 0.37], ["H", 0.1667, 0.6667, 0.3463], ["H", 0.3333, 0.0, 0.3463], ["H", 0.1667, 0.1667, 0.3463], ["H", 0.3333, 0.5, 0.3463], ["H", 0.5, 0.8333, 0.3463], ["H", 0.5, 0.3333, 0.3463], ["H", 0.6667, 0.6667, 0.3463], ["H", 0.8333, 0.0, 0.3463], ["H", 0.6667, 0.1667, 0.3463], ["H", 0.8333, 0.5, 0.3463], ["H", 0.0, 0.8333, 0.3463], ["H", 0.0, 0.3333, 0.3463], ["Si", 0.0059, 0.5015, 0.9991], ["Si", 0.162, 0.8281, 0.0], ["Si", 0.0035, 0.0011, 0.9993], ["Si", 0.1686, 0.3375, 0.0008], ["Si", 0.3386, 0.6731, 0.001], ["Si", 0.334, 0.1702, 0.001], ["Si", 0.5005, 0.5032, 0.9999], ["Si", 0.6671, 0.8421, 0.9996], ["Si", 0.4933, 0.9996, 0.9995], ["Si", 0.6667, 0.3339, 0.9978], ["Si", 0.8321, 0.6697, 0.998], ["Si", 0.8345, 0.1697, 0.999], ["C", 0.1682, 0.6665, 0.0143], ["C", 0.3285, 1.0, 0.0137], ["C", 0.1675, 0.1692, 0.0139], ["C", 0.3357, 0.5031, 0.0141], ["C", 0.5018, 0.8394, 0.0146], ["C", 0.5028, 0.3365, 0.0133], ["C", 0.6667, 0.671, 0.0127], ["C", 0.8373, 0.0045, 0.0132], ["C", 0.6653, 0.1675, 0.0124], ["C", 0.8348, 0.5017, 0.0116], ["C", 0.9976, 0.8326, 0.0135], ["C", 0.0, 0.3343, 0.0139], ["Si", 0.1667, 0.6664, 0.0559], ["Si", 0.3323, 0.9997, 0.0557], ["Si", 0.1665, 0.1668, 0.0559], ["Si", 0.3339, 0.5006, 0.0559], ["Si", 0.5005, 0.8347, 0.056], ["Si", 0.5009, 0.334, 0.0556], ["Si", 0.6668, 0.6675, 0.0552], ["Si", 0.8341, 0.0009, 0.0554], ["Si", 0.6665, 0.1669, 0.0551], ["Si", 0.8336, 0.5003, 0.0548], ["Si", 0.9991, 0.8329, 0.0555], ["Si", 0.9997, 0.3334, 0.0557], ["C", 0.1667, 0.5, 0.0696], ["C", 0.3333, 0.8333, 0.0696], ["C", 0.1667, 1.0, 0.0696], ["C", 0.3333, 0.3333, 0.0696], ["C", 0.5, 0.6667, 0.0696], ["C", 0.5, 0.1667, 0.0696], ["C", 0.6667, 0.5, 0.0696], ["C", 0.8333, 0.8333, 0.0696], ["C", 0.6667, 1.0, 0.0696], ["C", 0.8333, 0.3333, 0.0696], ["C", 0.0, 0.6667, 0.0696], ["C", 0.0, 0.1667, 0.0696], ["Si", 0.1667, 0.5, 0.1116], ["Si", 0.3333, 0.8333, 0.1116], ["Si", 0.1667, 1.0, 0.1116], ["Si", 0.3333, 0.3333, 0.1116], ["Si", 0.5, 0.6667, 0.1116], ["Si", 0.5, 0.1667, 0.1116], ["Si", 0.6667, 0.5, 0.1116], ["Si", 0.8333, 0.8333, 0.1116], ["Si", 0.6667, 1.0, 0.1116], ["Si", 0.8333, 0.3333, 0.1116], ["Si", 0.0, 0.6667, 0.1116], ["Si", 0.0, 0.1667, 0.1116], ["C", 0.1667, 0.6667, 0.1255], ["C", 0.3333, 0.0, 0.1255], ["C", 0.1667, 0.1667, 0.1255], ["C", 0.3333, 0.5, 0.1255], ["C", 0.5, 0.8333, 0.1255], ["C", 0.5, 0.3333, 0.1255], ["C", 0.6667, 0.6667, 0.1255], ["C", 0.8333, 0.0, 0.1255], ["C", 0.6667, 0.1667, 0.1255], ["C", 0.8333, 0.5, 0.1255], ["C", 0.0, 0.8333, 0.1255], ["C", 0.0, 0.3333, 0.1255], ["Si", 0.1667, 0.6667, 0.1674], ["Si", 0.3333, 0.0, 0.1674], ["Si", 0.1667, 0.1667, 0.1674], ["Si", 0.3333, 0.5, 0.1674], ["Si", 0.5, 0.8333, 0.1674], ["Si", 0.5, 0.3333, 0.1674], ["Si", 0.6667, 0.6667, 0.1674], ["Si", 0.8333, 0.0, 0.1674], ["Si", 0.6667, 0.1667, 0.1674], ["Si", 0.8333, 0.5, 0.1674], ["Si", 0.0, 0.8333, 0.1674], ["Si", 0.0, 0.3333, 0.1674], ["C", 1.0, 0.5, 0.1812], ["C", 0.1667, 0.8333, 0.1812], ["C", 0.0, 0.0, 0.1812], ["C", 0.1667, 0.3333, 0.1812], ["C", 0.3333, 0.6667, 0.1812], ["C", 0.3333, 0.1667, 0.1812], ["C", 0.5, 0.5, 0.1812], ["C", 0.6667, 0.8333, 0.1812], ["C", 0.5, 1.0, 0.1812], ["C", 0.6667, 0.3333, 0.1812], ["C", 0.8333, 0.6667, 0.1812], ["C", 0.8333, 0.1667, 0.1812], ["Si", 1.0, 0.5, 0.2231], ["Si", 0.1667, 0.8333, 0.2231], ["Si", 0.0, 0.0, 0.2231], ["Si", 0.1667, 0.3333, 0.2231], ["Si", 0.3333, 0.6667, 0.2231], ["Si", 0.3333, 0.1667, 0.2231], ["Si", 0.5, 0.5, 0.2231], ["Si", 0.6667, 0.8333, 0.2231], ["Si", 0.5, 1.0, 0.2231], ["Si", 0.6667, 0.3333, 0.2231], ["Si", 0.8333, 0.6667, 0.2231], ["Si", 0.8333, 0.1667, 0.2231], ["C", 0.1667, 0.6667, 0.2371], ["C", 0.3333, 0.0, 0.2371], ["C", 0.1667, 0.1667, 0.2371], ["C", 0.3333, 0.5, 0.2371], ["C", 0.5, 0.8333, 0.2371], ["C", 0.5, 0.3333, 0.2371], ["C", 0.6667, 0.6667, 0.2371], ["C", 0.8333, 0.0, 0.2371], ["C", 0.6667, 0.1667, 0.2371], ["C", 0.8333, 0.5, 0.2371], ["C", 0.0, 0.8333, 0.2371], ["C", 0.0, 0.3333, 0.2371], ["H", 0.1667, 0.6667, 0.2608], ["H", 0.3333, 0.0, 0.2608], ["H", 0.1667, 0.1667, 0.2608], ["H", 0.3333, 0.5, 0.2608], ["H", 0.5, 0.8333, 0.2608], ["H", 0.5, 0.3333, 0.2608], ["H", 0.6667, 0.6667, 0.2608], ["H", 0.8333, 0.0, 0.2608], ["H", 0.6667, 0.1667, 0.2608], ["H", 0.8333, 0.5, 0.2608], ["H", 0.0, 0.8333, 0.2608], ["H", 0.0, 0.3333, 0.2608], ["O", 0.8428, 0.1294, 0.7997], ["O", 0.4655, 0.6969, 0.897], ["La", 0.1677, 0.5092, 0.7267], ["La", 0.7532, 0.7985, 0.6793], ["O", 0.1541, 0.059, 0.7353], ["La", 0.2, 0.6372, 0.8019], ["O", 0.3404, 0.1837, 0.964], ["O", 0.7839, 0.9783, 0.9062], ["O", 0.4274, 0.274, 0.753], ["O", 0.3525, 0.6831, 0.9653], ["O", 0.3495, 0.9963, 0.6915], ["O", 0.739, 0.1079, 0.7363], ["O", 0.9924, 0.451, 0.7684], ["O", 0.6367, 0.3072, 0.6421], ["Nb", 0.4033, 0.4683, 0.6797], ["O", 0.1698, 0.3438, 0.9646], ["O", 0.653, 0.837, 0.6416], ["O", 0.727, 0.5024, 0.8275], ["O", 0.2622, 0.7533, 0.7523], ["O", 0.0045, 0.9442, 0.8379], ["Nb", 0.8136, 0.1705, 0.6892], ["La", 0.2473, 0.5409, 0.9295], ["O", 0.2819, 0.8189, 0.9029], ["La", 0.6525, 0.4148, 0.7291], ["La", 0.8649, 0.5126, 0.9306], ["O", 0.939, 0.896, 0.7782], ["O", 0.9408, 0.1879, 0.8663], ["O", 0.331, 0.755, 0.8424], ["La", 0.4632, 0.9802, 0.7447], ["O", 0.2971, 0.4509, 0.7684], ["Nb", 0.4588, 0.337, 0.9337], ["O", 0.7733, 0.3182, 0.8928], ["O", 0.4455, 0.2946, 0.6892], ["O", 0.4746, 0.9992, 0.9634], ["O", 0.8434, 0.6711, 0.6441], ["Nb", 0.9924, 0.6669, 0.6718], ["Nb", 0.2454, 0.2504, 0.7488], ["O", 0.2496, 0.3374, 0.7097], ["O", 0.8831, 0.0437, 0.6944], ["O", 0.0533, 0.481, 0.8939], ["Nb", 0.3583, 0.8188, 0.6737], ["O", 0.7966, 0.7559, 0.8777], ["La", 0.5701, 0.3124, 0.8636], ["La", 0.7491, 0.7255, 0.8142], ["O", 0.9803, 0.9868, 0.6424], ["O", 0.0016, 0.6739, 0.7962], ["Nb", 0.3444, 0.4205, 0.8109], ["O", 0.8166, 0.1678, 0.6462], ["La", 0.0373, 0.7819, 0.7457], ["O", 0.2155, 0.447, 0.8309], ["O", 0.1865, 0.2042, 0.7925], ["O", 0.9715, 0.464, 0.8298], ["Nb", 0.8368, 0.4798, 0.7973], ["Nb", 0.8881, 0.952, 0.8742], ["La", 0.6705, 0.7223, 0.9276], ["O", 0.0201, 0.0061, 0.9628], ["Nb", 0.4157, 0.8207, 0.8774], ["O", 0.172, 0.7046, 0.6933], ["La", 0.1367, 0.09, 0.6801], ["O", 0.4013, 0.3082, 0.8331], ["O", 0.8234, 0.6679, 0.9611], ["O", 0.3076, 0.3366, 0.9147], ["O", 0.3482, 0.6009, 0.6886], ["O", 0.6671, 0.859, 0.9638], ["O", 0.6427, 0.204, 0.6969], ["O", 0.5764, 0.5669, 0.7019], ["O", 0.332, 0.1507, 0.6416], ["O", 0.0358, 0.2439, 0.7481], ["La", 0.0188, 0.1684, 0.9316], ["O", 0.6613, 0.332, 0.9603], ["O", 0.509, 0.8776, 0.7], ["O", 0.4591, 0.1791, 0.9111], ["O", 0.0556, 0.0164, 0.8976], ["O", 0.8861, 0.5639, 0.705], ["O", 0.6197, 0.4716, 0.9097], ["O", 0.7284, 0.9158, 0.8409], ["O", 0.8364, 0.1748, 0.9621], ["O", 0.995, 0.8341, 0.6924], ["O", 0.1645, 0.8262, 0.6439], ["O", 0.5404, 0.9736, 0.7974], ["Nb", 0.4907, 0.1706, 0.6692], ["Nb", 0.9283, 0.3533, 0.8652], ["O", 0.9935, 0.5267, 0.644], ["O", 0.7251, 0.3061, 0.7725], ["O", 0.7226, 0.2437, 0.8362], ["Nb", 0.8734, 0.2322, 0.7645], ["La", 0.6393, 0.0966, 0.9292], ["La", 0.2219, 0.9743, 0.9302], ["O", 0.5044, 0.5119, 0.6428], ["O", 0.5602, 0.0138, 0.8682], ["O", 0.1473, 0.8105, 0.9643], ["O", 0.5059, 0.6062, 0.8104], ["Nb", 0.0996, 0.0054, 0.8014], ["O", 0.4987, 0.4974, 0.9625], ["O", 0.3398, 0.7013, 0.6405], ["O", 0.221, 0.9469, 0.7875], ["Nb", 0.6733, 0.0505, 0.8267], ["O", 0.2085, 0.3362, 0.647], ["O", 0.4826, 0.9956, 0.6435], ["O", 0.9591, 0.3436, 0.6982], ["O", 0.773, 0.5774, 0.768], ["O", 0.018, 0.4988, 0.9625]]}, "structure_after_r2scan": {"lattice_angstrom": [[9.228, 5.328, 0.0], [-9.228, 5.328, 0.0], [0.0, 0.0, 45.135]], "sites_fractional": [["Si", 0.9998, 0.499, 0.6076], ["Si", 0.1648, 0.8301, 0.6076], ["Si", 0.9954, 0.9954, 0.6069], ["Si", 0.1775, 0.3327, 0.6109], ["Si", 0.3337, 0.6691, 0.6058], ["Si", 0.3318, 0.1616, 0.6058], ["Si", 0.5027, 0.5024, 0.6064], ["Si", 0.6652, 0.8348, 0.6065], ["Si", 0.4976, 0.9956, 0.606], ["Si", 0.6637, 0.3291, 0.606], ["Si", 0.8344, 0.6648, 0.607], ["Si", 0.8332, 0.1656, 0.6096], ["C", 0.1646, 0.6645, 0.593], ["C", 0.3315, 0.9955, 0.5927], ["C", 0.1656, 0.164, 0.594], ["C", 0.3347, 0.5009, 0.594], ["C", 0.4995, 0.8328, 0.592], ["C", 0.4984, 0.3325, 0.5931], ["C", 0.6695, 0.6678, 0.5934], ["C", 0.8325, 0.0015, 0.5934], ["C", 0.6668, 0.1636, 0.5936], ["C", 0.8318, 0.4966, 0.5936], ["C", 0.9997, 0.8307, 0.5932], ["C", 0.0044, 0.3322, 0.5967], ["Si", 0.166, 0.6663, 0.5514], ["Si", 0.3324, 0.9985, 0.5511], ["Si", 0.1662, 0.1665, 0.5519], ["Si", 0.3329, 0.4997, 0.5517], ["Si", 0.5, 0.8335, 0.5508], ["Si", 0.4995, 0.3333, 0.5512], ["Si", 0.6675, 0.6671, 0.5514], ["Si", 0.8331, 0.0008, 0.5517], ["Si", 0.667, 0.1656, 0.5515], ["Si", 0.8331, 0.4995, 0.5515], ["Si", 0.0001, 0.8327, 0.5515], ["Si", 0.0013, 0.3327, 0.5528], ["C", 0.1667, 0.5, 0.5376], ["C", 0.3333, 0.8333, 0.5376], ["C", 0.1667, 1.0, 0.5376], ["C", 0.3333, 0.3333, 0.5376], ["C", 0.5, 0.6667, 0.5376], ["C", 0.5, 0.1667, 0.5376], ["C", 0.6667, 0.5, 0.5376], ["C", 0.8333, 0.8333, 0.5376], ["C", 0.6667, 1.0, 0.5376], ["C", 0.8333, 0.3333, 0.5376], ["C", 0.0, 0.6667, 0.5376], ["C", 0.0, 0.1667, 0.5376], ["Si", 0.1667, 0.5, 0.4956], ["Si", 0.3333, 0.8333, 0.4956], ["Si", 0.1667, 1.0, 0.4956], ["Si", 0.3333, 0.3333, 0.4956], ["Si", 0.5, 0.6667, 0.4956], ["Si", 0.5, 0.1667, 0.4956], ["Si", 0.6667, 0.5, 0.4956], ["Si", 0.8333, 0.8333, 0.4956], ["Si", 0.6667, 1.0, 0.4956], ["Si", 0.8333, 0.3333, 0.4956], ["Si", 0.0, 0.6667, 0.4956], ["Si", 0.0, 0.1667, 0.4956], ["C", 0.1667, 0.6667, 0.4816], ["C", 0.3333, 0.0, 0.4816], ["C", 0.1667, 0.1667, 0.4816], ["C", 0.3333, 0.5, 0.4816], ["C", 0.5, 0.8333, 0.4816], ["C", 0.5, 0.3333, 0.4816], ["C", 0.6667, 0.6667, 0.4816], ["C", 0.8333, 0.0, 0.4816], ["C", 0.6667, 0.1667, 0.4816], ["C", 0.8333, 0.5, 0.4816], ["C", 0.0, 0.8333, 0.4816], ["C", 0.0, 0.3333, 0.4816], ["Si", 0.1667, 0.6667, 0.4398], ["Si", 0.3333, 0.0, 0.4398], ["Si", 0.1667, 0.1667, 0.4398], ["Si", 0.3333, 0.5, 0.4398], ["Si", 0.5, 0.8333, 0.4398], ["Si", 0.5, 0.3333, 0.4398], ["Si", 0.6667, 0.6667, 0.4398], ["Si", 0.8333, 0.0, 0.4398], ["Si", 0.6667, 0.1667, 0.4398], ["Si", 0.8333, 0.5, 0.4398], ["Si", 0.0, 0.8333, 0.4398], ["Si", 0.0, 0.3333, 0.4398], ["C", 1.0, 0.5, 0.426], ["C", 0.1667, 0.8333, 0.426], ["C", 0.0, 0.0, 0.426], ["C", 0.1667, 0.3333, 0.426], ["C", 0.3333, 0.6667, 0.426], ["C", 0.3333, 0.1667, 0.426], ["C", 0.5, 0.5, 0.426], ["C", 0.6667, 0.8333, 0.426], ["C", 0.5, 1.0, 0.426], ["C", 0.6667, 0.3333, 0.426], ["C", 0.8333, 0.6667, 0.426], ["C", 0.8333, 0.1667, 0.426], ["Si", 1.0, 0.5, 0.384], ["Si", 0.1667, 0.8333, 0.384], ["Si", 0.0, 0.0, 0.384], ["Si", 0.1667, 0.3333, 0.384], ["Si", 0.3333, 0.6667, 0.384], ["Si", 0.3333, 0.1667, 0.384], ["Si", 0.5, 0.5, 0.384], ["Si", 0.6667, 0.8333, 0.384], ["Si", 0.5, 1.0, 0.384], ["Si", 0.6667, 0.3333, 0.384], ["Si", 0.8333, 0.6667, 0.384], ["Si", 0.8333, 0.1667, 0.384], ["C", 0.1667, 0.6667, 0.37], ["C", 0.3333, 0.0, 0.37], ["C", 0.1667, 0.1667, 0.37], ["C", 0.3333, 0.5, 0.37], ["C", 0.5, 0.8333, 0.37], ["C", 0.5, 0.3333, 0.37], ["C", 0.6667, 0.6667, 0.37], ["C", 0.8333, 0.0, 0.37], ["C", 0.6667, 0.1667, 0.37], ["C", 0.8333, 0.5, 0.37], ["C", 0.0, 0.8333, 0.37], ["C", 0.0, 0.3333, 0.37], ["H", 0.1667, 0.6667, 0.3463], ["H", 0.3333, 0.0, 0.3463], ["H", 0.1667, 0.1667, 0.3463], ["H", 0.3333, 0.5, 0.3463], ["H", 0.5, 0.8333, 0.3463], ["H", 0.5, 0.3333, 0.3463], ["H", 0.6667, 0.6667, 0.3463], ["H", 0.8333, 0.0, 0.3463], ["H", 0.6667, 0.1667, 0.3463], ["H", 0.8333, 0.5, 0.3463], ["H", 0.0, 0.8333, 0.3463], ["H", 0.0, 0.3333, 0.3463], ["Si", 0.0059, 0.5011, 0.9999], ["Si", 0.1626, 0.8284, 0.0006], ["Si", 0.0023, 1.0, 0.9995], ["Si", 0.1674, 0.336, 0.0009], ["Si", 0.3365, 0.6714, 0.0014], ["Si", 0.3331, 0.1687, 0.0011], ["Si", 0.4996, 0.502, 0.9998], ["Si", 0.6655, 0.8397, 0.9992], ["Si", 0.4934, 0.9992, 0.0007], ["Si", 0.6651, 0.3325, 0.9986], ["Si", 0.8329, 0.6677, 0.9982], ["Si", 0.8339, 0.1688, 0.9992], ["C", 0.1677, 0.6666, 0.0148], ["C", 0.3285, 0.9998, 0.0143], ["C", 0.1668, 0.1681, 0.014], ["C", 0.3348, 0.5018, 0.0142], ["C", 0.5011, 0.8375, 0.0148], ["C", 0.5014, 0.3357, 0.0135], ["C", 0.6666, 0.6697, 0.0124], ["C", 0.8355, 0.0026, 0.013], ["C", 0.6655, 0.167, 0.013], ["C", 0.8341, 0.5002, 0.0121], ["C", 0.9974, 0.832, 0.0136], ["C", 0.9995, 0.3331, 0.0141], ["Si", 0.1667, 0.6665, 0.0561], ["Si", 0.332, 0.9996, 0.0559], ["Si", 0.1664, 0.1666, 0.0558], ["Si", 0.3338, 0.5002, 0.0559], ["Si", 0.5004, 0.8342, 0.056], ["Si", 0.5005, 0.3339, 0.0556], ["Si", 0.6667, 0.6674, 0.0551], ["Si", 0.8338, 0.0005, 0.0552], ["Si", 0.6667, 0.1669, 0.0553], ["Si", 0.8334, 0.4999, 0.0549], ["Si", 0.999, 0.8328, 0.0555], ["Si", 0.9996, 0.333, 0.0558], ["C", 0.1667, 0.5, 0.0696], ["C", 0.3333, 0.8333, 0.0696], ["C", 0.1667, 1.0, 0.0696], ["C", 0.3333, 0.3333, 0.0696], ["C", 0.5, 0.6667, 0.0696], ["C", 0.5, 0.1667, 0.0696], ["C", 0.6667, 0.5, 0.0696], ["C", 0.8333, 0.8333, 0.0696], ["C", 0.6667, 1.0, 0.0696], ["C", 0.8333, 0.3333, 0.0696], ["C", 0.0, 0.6667, 0.0696], ["C", 0.0, 0.1667, 0.0696], ["Si", 0.1667, 0.5, 0.1116], ["Si", 0.3333, 0.8333, 0.1116], ["Si", 0.1667, 1.0, 0.1116], ["Si", 0.3333, 0.3333, 0.1116], ["Si", 0.5, 0.6667, 0.1116], ["Si", 0.5, 0.1667, 0.1116], ["Si", 0.6667, 0.5, 0.1116], ["Si", 0.8333, 0.8333, 0.1116], ["Si", 0.6667, 1.0, 0.1116], ["Si", 0.8333, 0.3333, 0.1116], ["Si", 0.0, 0.6667, 0.1116], ["Si", 0.0, 0.1667, 0.1116], ["C", 0.1667, 0.6667, 0.1255], ["C", 0.3333, 0.0, 0.1255], ["C", 0.1667, 0.1667, 0.1255], ["C", 0.3333, 0.5, 0.1255], ["C", 0.5, 0.8333, 0.1255], ["C", 0.5, 0.3333, 0.1255], ["C", 0.6667, 0.6667, 0.1255], ["C", 0.8333, 0.0, 0.1255], ["C", 0.6667, 0.1667, 0.1255], ["C", 0.8333, 0.5, 0.1255], ["C", 0.0, 0.8333, 0.1255], ["C", 0.0, 0.3333, 0.1255], ["Si", 0.1667, 0.6667, 0.1674], ["Si", 0.3333, 0.0, 0.1674], ["Si", 0.1667, 0.1667, 0.1674], ["Si", 0.3333, 0.5, 0.1674], ["Si", 0.5, 0.8333, 0.1674], ["Si", 0.5, 0.3333, 0.1674], ["Si", 0.6667, 0.6667, 0.1674], ["Si", 0.8333, 0.0, 0.1674], ["Si", 0.6667, 0.1667, 0.1674], ["Si", 0.8333, 0.5, 0.1674], ["Si", 0.0, 0.8333, 0.1674], ["Si", 0.0, 0.3333, 0.1674], ["C", 1.0, 0.5, 0.1812], ["C", 0.1667, 0.8333, 0.1812], ["C", 0.0, 0.0, 0.1812], ["C", 0.1667, 0.3333, 0.1812], ["C", 0.3333, 0.6667, 0.1812], ["C", 0.3333, 0.1667, 0.1812], ["C", 0.5, 0.5, 0.1812], ["C", 0.6667, 0.8333, 0.1812], ["C", 0.5, 1.0, 0.1812], ["C", 0.6667, 0.3333, 0.1812], ["C", 0.8333, 0.6667, 0.1812], ["C", 0.8333, 0.1667, 0.1812], ["Si", 1.0, 0.5, 0.2231], ["Si", 0.1667, 0.8333, 0.2231], ["Si", 0.0, 0.0, 0.2231], ["Si", 0.1667, 0.3333, 0.2231], ["Si", 0.3333, 0.6667, 0.2231], ["Si", 0.3333, 0.1667, 0.2231], ["Si", 0.5, 0.5, 0.2231], ["Si", 0.6667, 0.8333, 0.2231], ["Si", 0.5, 1.0, 0.2231], ["Si", 0.6667, 0.3333, 0.2231], ["Si", 0.8333, 0.6667, 0.2231], ["Si", 0.8333, 0.1667, 0.2231], ["C", 0.1667, 0.6667, 0.2371], ["C", 0.3333, 0.0, 0.2371], ["C", 0.1667, 0.1667, 0.2371], ["C", 0.3333, 0.5, 0.2371], ["C", 0.5, 0.8333, 0.2371], ["C", 0.5, 0.3333, 0.2371], ["C", 0.6667, 0.6667, 0.2371], ["C", 0.8333, 0.0, 0.2371], ["C", 0.6667, 0.1667, 0.2371], ["C", 0.8333, 0.5, 0.2371], ["C", 0.0, 0.8333, 0.2371], ["C", 0.0, 0.3333, 0.2371], ["H", 0.1667, 0.6667, 0.2608], ["H", 0.3333, 0.0, 0.2608], ["H", 0.1667, 0.1667, 0.2608], ["H", 0.3333, 0.5, 0.2608], ["H", 0.5, 0.8333, 0.2608], ["H", 0.5, 0.3333, 0.2608], ["H", 0.6667, 0.6667, 0.2608], ["H", 0.8333, 0.0, 0.2608], ["H", 0.6667, 0.1667, 0.2608], ["H", 0.8333, 0.5, 0.2608], ["H", 0.0, 0.8333, 0.2608], ["H", 0.0, 0.3333, 0.2608], ["O", 0.8552, 0.119, 0.7975], ["O", 0.4829, 0.6885, 0.8967], ["La", 0.1913, 0.4987, 0.7309], ["La", 0.7438, 0.7798, 0.6786], ["O", 0.1478, 0.0206, 0.7395], ["La", 0.2028, 0.6631, 0.8057], ["O", 0.3406, 0.1791, 0.9642], ["O", 0.7873, 0.9722, 0.9054], ["O", 0.4309, 0.2044, 0.7479], ["O", 0.3476, 0.6795, 0.9658], ["O", 0.3472, 0.9909, 0.6908], ["O", 0.7491, 0.0914, 0.7357], ["O", 0.0003, 0.4399, 0.77], ["O", 0.644, 0.3068, 0.6421], ["Nb", 0.3967, 0.4436, 0.6781], ["O", 0.1685, 0.341, 0.9647], ["O", 0.6548, 0.8383, 0.642], ["O", 0.7244, 0.4769, 0.8287], ["O", 0.2566, 0.7417, 0.7537], ["O", 0.0136, 0.9513, 0.8368], ["Nb", 0.825, 0.1642, 0.6898], ["La", 0.2662, 0.5373, 0.9298], ["O", 0.3608, 0.8603, 0.9092], ["La", 0.6496, 0.4053, 0.7291], ["La", 0.8627, 0.4933, 0.9318], ["O", 0.937, 0.8711, 0.7785], ["O", 0.9453, 0.1758, 0.8644], ["O", 0.284, 0.722, 0.8537], ["La", 0.4713, 0.9843, 0.7441], ["O", 0.3559, 0.4274, 0.762], ["Nb", 0.4686, 0.3345, 0.9338], ["O", 0.7712, 0.302, 0.892], ["O", 0.4618, 0.2906, 0.6887], ["O", 0.4751, 0.0004, 0.9649], ["O", 0.8434, 0.6625, 0.6441], ["Nb", 0.9869, 0.649, 0.6716], ["Nb", 0.2621, 0.2196, 0.7468], ["O", 0.2471, 0.2966, 0.7084], ["O", 0.8843, 0.0309, 0.694], ["O", 0.0524, 0.446, 0.8978], ["Nb", 0.3495, 0.8139, 0.6736], ["O", 0.8137, 0.7551, 0.877], ["La", 0.566, 0.286, 0.8627], ["La", 0.7669, 0.7092, 0.816], ["O", 0.9814, 0.9809, 0.6424], ["O", 0.9858, 0.6537, 0.7983], ["Nb", 0.3669, 0.4228, 0.8067], ["O", 0.8273, 0.1715, 0.6466], ["La", 0.0282, 0.7503, 0.7456], ["O", 0.2266, 0.4559, 0.8186], ["O", 0.2179, 0.194, 0.7908], ["O", 0.9818, 0.4661, 0.8333], ["Nb", 0.8329, 0.4486, 0.7988], ["Nb", 0.8984, 0.9518, 0.8735], ["La", 0.6877, 0.7209, 0.9276], ["O", 0.0163, 0.0042, 0.963], ["Nb", 0.4367, 0.8167, 0.8775], ["O", 0.1674, 0.6911, 0.6938], ["La", 0.138, 0.0569, 0.6793], ["O", 0.4094, 0.3193, 0.8349], ["O", 0.827, 0.6614, 0.9613], ["O", 0.3139, 0.331, 0.9155], ["O", 0.3386, 0.5687, 0.69], ["O", 0.663, 0.8534, 0.9632], ["O", 0.6454, 0.1853, 0.697], ["O", 0.5732, 0.5541, 0.7018], ["O", 0.337, 0.1482, 0.642], ["O", 0.0622, 0.237, 0.751], ["La", 0.0201, 0.1668, 0.9315], ["O", 0.6572, 0.3297, 0.9613], ["O", 0.4927, 0.8553, 0.7005], ["O", 0.4641, 0.1731, 0.9117], ["O", 0.0619, 0.0137, 0.8978], ["O", 0.8789, 0.5433, 0.7043], ["O", 0.6277, 0.4674, 0.9097], ["O", 0.7323, 0.9055, 0.84], ["O", 0.8346, 0.1733, 0.9621], ["O", 0.9849, 0.8127, 0.6938], ["O", 0.1613, 0.8213, 0.6446], ["O", 0.542, 0.9568, 0.7962], ["Nb", 0.5027, 0.1658, 0.6681], ["Nb", 0.9304, 0.3403, 0.8659], ["O", 0.9937, 0.5156, 0.644], ["O", 0.7314, 0.2845, 0.7717], ["O", 0.7386, 0.2393, 0.8329], ["Nb", 0.8895, 0.2224, 0.7624], ["La", 0.6319, 0.0733, 0.9301], ["La", 0.231, 0.9737, 0.9308], ["O", 0.5121, 0.5136, 0.6429], ["O", 0.5628, 0.0074, 0.862], ["O", 0.1508, 0.8139, 0.9648], ["O", 0.5264, 0.6079, 0.808], ["Nb", 0.1032, 0.9934, 0.7999], ["O", 0.4986, 0.4961, 0.9623], ["O", 0.3387, 0.6932, 0.6417], ["O", 0.2215, 0.92, 0.7956], ["Nb", 0.6837, 0.0403, 0.8238], ["O", 0.2179, 0.3343, 0.6466], ["O", 0.484, 0.9912, 0.6432], ["O", 0.9666, 0.3307, 0.7044], ["O", 0.7645, 0.5462, 0.7699], ["O", 0.0196, 0.4994, 0.9637]]}, "definitions": "The barrier for holes is the channel's valence edge less the insulator's, and that for electrons is the insulator's conduction edge less the channel's. By our own rule, the glass's valence edge passes over one filled level for every 20 anions, which in oxides usually puts it 0.2 to 0.7 eV under the highest, and with nitrogen can put it further. Its conduction edge passes over up to as many empty levels that are spread over fewer than ten atoms.", "run_times": ["r²SCAN and HSE06 on the channel's crystal (8 atoms): 8 s on 16 vCPUs (Intel Xeon).", "melt, quench and vibrations of the glass with PET-MAD, 6 runs (96 atoms): 1,830 to 2,358 s each on 4 vCPUs (AMD EPYC).", "r²SCAN relaxation of the glass in the DFT code, 6 runs (96 atoms): 200 to 916 s each on 16 vCPUs (AMD EPYC).", "levels of the glass in the DFT code, once with HSE06 and twice with dielectric-dependent PBE0, 6 runs (96 atoms): 263 to 400 s each on 16 vCPUs (AMD EPYC, Intel Xeon).", "melt and quench of the insulator on the channel with PET-MAD, 10 runs (270 atoms): 565 to 1,582 s each on 16 vCPUs (AMD EPYC, Intel Xeon).", "r²SCAN relaxation of the stack in the DFT code, 10 runs (366 atoms): 284 to 599 s each on 16 vCPUs (AMD EPYC, Intel Xeon)."]}